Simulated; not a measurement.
{"reaction": "Sn(OiPr)2 → SnH(OiPr) + Me2CO", "what": "β-Hydride elimination from OiPr in diisopropoxotin, in the gas", "ligands": {"OiPr": "isopropoxo"}, "about": "Each species is calculated as one uncharged molecule in vacuum, in its lowest form found, whatever its form in a real solid, liquid or vapour. Molecules are chosen to fill series, and some have never been made.", "series": ["β-Hydride elimination from OiPr in M(OiPr)2, in the gas", "β-Hydride elimination from X in SnX2, in the gas"], "method": {"program": "The DFT code, in Gaussian basis sets, with all electrons and scalar relativity (X2C).", "structures": "Shapes, conformers and spins were searched with the learned potential OrbMol-v2. The lowest few of each spin were then relaxed in PBE0-D3(BJ), which also gave the harmonic vibrations. That used x2c-TZVPPall on C and H, and the energies' basis on other atoms.", "energies": "Single points on those structures, each with a search for lower electronic states, in x2c-TZVPPall (quadruple zeta from K on) with added diffuse functions, and with no counterpoise correction. Open shells are unrestricted, and so is a singlet where that lowers it. Each species has the spin that is lowest in ωB97M-V, which is the main method. ωB97M(2) is a double hybrid.", "CCSD(T)": "On restricted Hartree–Fock orbitals, in x2c-TZVPPall, plus MP2's change on going to x2c-QZVPPall with added diffuse functions. Hf to Hg instead have cc-pwCVTZ-PP and cc-pwCVQZ-PP, with core potentials. The valence is correlated, with any shells just under it, and the rest is frozen. It isn't extrapolated to a complete basis.", "thermal_terms": "An ideal gas at 1 bar, of rigid rotors with PBE0-D3(BJ)'s unscaled harmonic vibrations. The entropy of modes under about 100 cm⁻¹ is damped by Grimme's formula. Only one conformer counts, so entropies and free energies of floppy molecules are rough. All the methods share these terms, and the spin–orbit shift.", "charges_and_bond_orders": "Intrinsic charges and spin populations come from the DFT code's own form of intrinsic atomic orbitals, and bond orders are Wiberg–Mayer indices in similar orbitals.", "spin_orbit_coupling": "Its shift is that of self-consistent two-component PBE0, in a triple-zeta basis with spin–orbit core potentials on heavy atoms. A light degenerate radical has its first-order lowering instead, and a free F, Cl or Br atom has its hydride's shift plus that lowering (an atom's from the DFT code's built-in PBE atom)."}, "check_against_measurements": "This kind of step is unchecked, as the check had no such case. On 16 measured enthalpies of reductive elimination (of H2, CH4, SiH4 or a halogen, mostly from groups 13 and 14), ωB97M-V is off by a mean of 11 kJ/mol (3.7%), and passes the marks that were set beforehand.", "check_of_the_search": "Of 139 random reactions that were searched again, with 2.5 times the effort and other random starts, 0 of 263 species and 2 of 32 saddles came out over 4 kJ/mol lower. The largest fall in a barrier was 41 kJ/mol (13%). The reaction enthalpies moved by a mean of 0.1 kJ/mol (0.04%). That leaves out 1 whose repeat hadn't ended.", "products_less_reactants": {"enthalpy_at_298_K_kJ_per_mol": {"ωB97M-V": 136.2, "PBE0-D3(BJ)": 138.6, "r²SCAN-D4": 142.1, "ωB97M(2)": 143.1, "CCSD(T)": 142.7}, "agreement": "The 5 values agree on its sign. They span 7 kJ/mol, or 5% of ωB97M-V's.", "its_parts_kJ_per_mol": {"ωB97M-V electronic energy": 157.1, "spin–orbit shift": -0.6, "PBE0-D3(BJ) zero-point energy": -22.1, "heating to 298 K": 1.9}, "PBE0-D3(BJ)_entropy_at_298_K_J_per_mol_K": 180, "ωB97M-V_Gibbs_energy_at_1_bar_kJ_per_mol": {"298 K": 83, "500 K": 44, "700 K": 5}, "D3(BJ)_dispersion's_part_of_PBE0's_value_kJ_per_mol": 11.8}, "barrier": {"path": "One step, in the reactant's spin, in which a hydrogen moves from the ligand's β carbon to the centre, through a four-membered ring. No other mechanism was searched, and one may be faster.", "search": "It's the lowest found in 32 tries with the learned potential OrbMol-v2, refined in PBE0-D3(BJ). Only the potential's own saddle, which lies close by, was followed downhill to both sides.", "check_against_measurements": "This reaction counts as unchecked, as the check had too few cases like it. A check on 9 measured activation energies (of β-hydride elimination from alkyls of B, Al and Ga, and of the decay of SiH4, Si2H6 and GeH4) missed its marks, as only 5 gave a saddle in PBE0. With ωB97M-V added for such saddles, 9 of the same cases give one, and ωB97M-V is off by a mean of 10 kJ/mol (6.3%), and most on Si2H6, whose saddle lies under its products. Its changes between like molecules are 83% off, and too few are clear for a verdict.", "notes": ["In enthalpy the saddle lies below the separate products, so parting those takes more than this barrier."], "from_the_separate_reactants_to_the_saddle_without_tunnelling": {"enthalpy_at_298_K_kJ_per_mol": {"ωB97M-V": 108.3, "PBE0-D3(BJ)": 102.4, "r²SCAN-D4": 94.9, "ωB97M(2)": 114.7, "CCSD(T)": 114.5}, "agreement": "The 5 values agree on its sign. They span 20 kJ/mol, or 18% of ωB97M-V's.", "its_parts_kJ_per_mol": {"ωB97M-V electronic energy": 126.0, "spin–orbit shift": 0.1, "PBE0-D3(BJ) zero-point energy": -17.1, "heating to 298 K": -0.7}, "PBE0-D3(BJ)_entropy_at_298_K_J_per_mol_K": -7, "ωB97M-V_Gibbs_energy_at_1_bar_kJ_per_mol": {"298 K": 110, "500 K": 111, "700 K": 110}, "D3(BJ)_dispersion's_part_of_PBE0's_value_kJ_per_mol": -1.5}, "saddle_in_PBE0-D3(BJ)": {"imaginary_wavenumber_cm⁻¹": 483, "breaking": [{"bond": "C–H", "length_Å": 1.832, "order": 0.19}, {"bond": "Sn–O", "length_Å": 2.241, "order": 0.38}], "forming": [{"bond": "Sn–H", "length_Å": 1.854, "order": 0.66}], "moving_hydrogen's_intrinsic_charge_e": -0.17, "centre's_intrinsic_charge_e": 0.78, "atoms_Å": "Sn 0.000 0.000 0.000; C 2.474 2.269 -1.811; C 1.953 2.237 -0.385; C 2.892 2.940 0.575; O 1.786 0.902 0.039; H 3.447 1.774 -1.862; H 1.791 1.745 -2.483; H 2.592 3.296 -2.166; H 0.987 2.772 -0.366; H 2.491 2.916 1.589; H 3.046 3.982 0.285; H 3.861 2.434 0.581; C 0.332 -3.250 -1.600; C 0.961 -1.889 -1.607; C 2.455 -1.800 -1.639; O 0.271 -0.907 -2.031; H 0.847 -3.938 -0.931; H 0.402 -3.645 -2.620; H -0.723 -3.184 -1.340; H 0.808 -1.656 0.203; H 2.762 -1.900 -2.686; H 2.923 -2.595 -1.061; H 2.779 -0.824 -1.278"}}, "rates": {"method": "Transition-state theory for this one path, with no tunnelling or recrossing. It's capped where the step or its reverse would outrun the collisions of hard spheres 5 Å across. It's the forward rate alone, in the high-pressure limit, so a small molecule at a reactor's pressure can be far slower, and a surface far faster. The rates aren't checked against measurements, and an error of 10 kJ/mol changes one 8-fold at 300 °C. The methods share their entropies, whose error can be tenfold too, and isn't in the spread.", "200 °C": {"log10_of_the_rate_per_s": {"ωB97M-V": 0.8, "PBE0-D3(BJ)": 1.4, "r²SCAN-D4": 2.3, "ωB97M(2)": 0.1, "CCSD(T)": 0.1}, "spread_across_methods_in_powers_of_ten": 2.2, "in_ωB97M-V": {"set_by": "the saddle", "ΔH_kJ_per_mol": 108, "log10_of_the_prefactor_of_exp(−ΔH/RT)_per_s": 12.8}}, "300 °C": {"log10_of_the_rate_per_s": {"ωB97M-V": 3.0, "PBE0-D3(BJ)": 3.6, "r²SCAN-D4": 4.2, "ωB97M(2)": 2.4, "CCSD(T)": 2.5}, "spread_across_methods_in_powers_of_ten": 1.8, "in_ωB97M-V": {"set_by": "the saddle", "ΔH_kJ_per_mol": 108, "log10_of_the_prefactor_of_exp(−ΔH/RT)_per_s": 12.9}}, "400 °C": {"log10_of_the_rate_per_s": {"ωB97M-V": 4.6, "PBE0-D3(BJ)": 5.1, "r²SCAN-D4": 5.6, "ωB97M(2)": 4.1, "CCSD(T)": 4.1}, "spread_across_methods_in_powers_of_ten": 1.5, "in_ωB97M-V": {"set_by": "the saddle", "ΔH_kJ_per_mol": 108, "log10_of_the_prefactor_of_exp(−ΔH/RT)_per_s": 13.0}}}, "species": [{"species": "Sn(OiPr)2", "name": "diisopropoxotin", "formula": "C6H14O2Sn", "spin": "singlet", "spins_tried": ["singlet", "triplet"], "starts_relaxed": {"by the learned potential": 38, "by DFT, until clearly higher": 6}, "in_PBE0-D3(BJ)": {"bonds_to_the_centre": [{"ligand": "OiPr", "count": 1, "distances_Å": {"Sn–O": 1.986}, "bond_order": 0.81, "relaxed_force_constant_N_per_m": 282, "ligand's_intrinsic_charge_e": -0.48}, {"ligand": "OiPr", "count": 1, "distances_Å": {"Sn–O": 1.965}, "bond_order": 0.88, "relaxed_force_constant_N_per_m": 305, "ligand's_intrinsic_charge_e": -0.46}], "angles_degrees": {"O–Sn–O": [94]}, "centre's_charge_e": {"intrinsic": 0.94, "Bader": 1.3}, "dipole_moment_D": 1.75, "highest_filled_level_eV": -7.19, "orbital_gap_eV": 5.26, "zero_point_energy_kJ_per_mol": 512.3, "entropy_at_298_K_J_per_mol_K": 477, "strongest_harmonic_infrared_bands_[cm⁻¹,km/mol]": [[1002, 161], [1014, 92], [1151, 185], [1161, 116], [3128, 149]], "atoms_Å": "Sn 0.000 0.000 0.000; C 3.517 1.953 -0.086; C 2.357 1.687 0.855; C 2.777 1.789 2.309; O 1.849 0.395 0.609; H 4.299 1.207 0.071; H 3.190 1.888 -1.126; H 3.941 2.945 0.082; H 1.582 2.450 0.668; H 1.926 1.606 2.969; H 3.182 2.778 2.534; H 3.542 1.041 2.527; C 1.029 -4.049 0.764; C 1.440 -2.668 0.295; C 2.361 -2.726 -0.909; O 0.263 -1.947 -0.031; H 1.904 -4.638 1.050; H 0.501 -4.575 -0.035; H 0.363 -3.978 1.624; H 1.971 -2.156 1.107; H 1.848 -3.194 -1.752; H 3.259 -3.306 -0.684; H 2.672 -1.720 -1.198"}}, {"species": "SnH(OiPr)", "name": "hydrido(isopropoxo)tin", "formula": "C3H8OSn", "spin": "singlet", "spins_tried": ["singlet", "triplet"], "starts_relaxed": {"by the learned potential": 38, "by DFT, until clearly higher": 5}, "in_PBE0-D3(BJ)": {"bonds_to_the_centre": [{"ligand": "H", "count": 1, "distances_Å": {"Sn–H": 1.797}, "bond_order": 0.93, "relaxed_force_constant_N_per_m": 160, "ligand's_intrinsic_charge_e": -0.2}, {"ligand": "OiPr", "count": 1, "distances_Å": {"Sn–O": 1.97}, "bond_order": 0.92, "relaxed_force_constant_N_per_m": 311, "ligand's_intrinsic_charge_e": -0.44}], "angles_degrees": {"H–Sn–O": [93]}, "centre's_charge_e": {"intrinsic": 0.64, "Bader": 1.07}, "dipole_moment_D": 0.78, "highest_filled_level_eV": -6.74, "orbital_gap_eV": 4.33, "zero_point_energy_kJ_per_mol": 270.7, "entropy_at_298_K_J_per_mol_K": 361, "strongest_harmonic_infrared_bands_[cm⁻¹,km/mol]": [[605, 82], [1008, 100], [1158, 150], [1653, 459], [3128, 100]], "atoms_Å": "Sn 0.000 0.000 0.000; H -0.584 -1.492 0.813; C 2.824 -0.587 2.837; C 2.334 -1.210 1.544; C 3.441 -1.948 0.816; O 1.830 -0.191 0.705; H 2.010 -0.071 3.348; H 3.612 0.140 2.627; H 3.225 -1.350 3.508; H 1.529 -1.923 1.779; H 3.062 -2.398 -0.103; H 3.857 -2.741 1.441; H 4.243 -1.255 0.553"}}, {"species": "Me2CO", "name": "acetone", "formula": "C3H6O", "smiles": "CC(C)=O", "spin": "singlet"}], "run_times": ["search over shapes, conformers and spins, with the learned potential OrbMol-v2, 3 runs (10 to 23 atoms): 17 to 188 s each on 4 vCPUs (AMD EPYC, Intel Xeon).", "PBE0-D3(BJ) relaxations and vibrations, in the DFT code (23 atoms): 715 s on 8 vCPUs (AMD EPYC).", "single points in four functionals, with PBE0's charges and bond orders, in the DFT code, 2 runs (23 atoms): 156 to 170 s each on 8 vCPUs (AMD EPYC).", "PBE0-D3(BJ) relaxations and vibrations, in the DFT code, 2 runs (10 to 13 atoms): 15 to 319 s each on 4 vCPUs (AMD EPYC).", "single points in four functionals, with PBE0's charges and bond orders, in the DFT code, 2 runs (10 to 13 atoms): 29 to 177 s each on 4 vCPUs (AMD EPYC).", "PBE0 single points without and with spin–orbit coupling, in the DFT code, 2 runs (23 atoms): 17 to 20 s each on 8 vCPUs (AMD EPYC).", "CCSD(T) in a triple-zeta basis, and MP2 in a quadruple-zeta one, in the DFT code, 2 runs (23 atoms): 26 to 29 s each on one H100.", "PBE0 single points without and with spin–orbit coupling, in the DFT code, 2 runs (10 to 13 atoms): 5 to 12 s each on 4 vCPUs (AMD EPYC).", "CCSD(T) in a triple-zeta basis, and MP2 in a quadruple-zeta one, in the DFT code (13 atoms): 44 s on 16 vCPUs (AMD EPYC).", "CCSD(T) in a triple-zeta basis, and MP2 in a quadruple-zeta one, in the DFT code (10 atoms): 11 s on 8 vCPUs (AMD EPYC).", "search for the saddle point, with the learned potential OrbMol-v2 (23 atoms): 362 s on 4 vCPUs (AMD EPYC).", "PBE0-D3(BJ) saddle search and vibrations, in the DFT code (23 atoms): 214 s on 8 vCPUs (AMD EPYC)."]}